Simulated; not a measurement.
{"formula": "Sm3CBr5", "space_group": "P-1", "property": "effective masses", "method": {"name": "r²SCAN+rVV10 without spin–orbit coupling or phonons, as the bare bands' conductivity masses, averaged over each edge's carriers at 300 K", "program": "Our DFT code and BoltzTraP2 26.3.1", "known_error": "We have no test with 4f electrons in the core, and in our tests against HSE06 with spin–orbit coupling, r²SCAN's mean masses were 8% off for the electrons of 12 semiconductors and 13% off for the holes of nine, which were mostly too light."}, "notes": ["A carrier's mass is the harmonic mean over directions.", "The distance to the next band is the least at one k-point, among the states within 0.1 eV of the edge.", "Real 4f levels, which are left out, can lie within the gap, and then take the place of a band edge.", "Coordinates of k are in the reciprocal axes of the conventional cell.", "The remaining notes are on the crystal's structure and ground state.", "Sm is calculated as trivalent, with its 4f electrons held in the core, so their moment and levels are left out. Its PAW file is pslibrary's, regenerated with an added f projector that was set by agreement with VASP.", "Sm's empty 4f level may really lie below the conduction band, and narrow the gap. Sm is really divalent in salts such as its diiodide, but is held trivalent here. So this crystal may really lie above a mixture that holds Sm²⁺."], "caution": "The crystal's structure or ground state is in some doubt; see the notes after the results.", "structure": {"cell": {"a": 7.39, "b": 8.852, "c": 8.939, "alpha": 107.93, "beta": 97.39, "gamma": 105.7}, "sites": [["Sm", "2i", 0.0252, 0.2166, 0.4168], ["Sm", "2i", 0.1107, 0.5414, 0.2655], ["Sm", "2i", 0.3981, 0.6548, 0.7015], ["C", "2i", 0.0956, 0.5343, 0.5463], ["Br", "2i", 0.0937, 0.8737, 0.318], ["Br", "2i", 0.1721, 0.2228, 0.1328], ["Br", "2i", 0.262, 0.5867, 0.9696], ["Br", "2i", 0.3585, 0.9767, 0.7829], ["Br", "2i", 0.4544, 0.313, 0.5895]], "relaxed_in": "r²SCAN+rVV10", "starting_structure": "a guess, made by putting other elements into another crystal's structure, and relaxing or resizing it with learned potentials"}, "values": {"electron_mass_mₑ": 1.8, "electron_masses_by_direction_mₑ": {"at 8° from a": 0.81, "at 8° from b": 3.2, "at 3° from the normal to the ab plane": 12}, "electron_density_of_states_mass_mₑ": 3.2, "effective_density_of_conduction_states_at_300_K_per_cm3": 1.4e+20, "conduction_bottom_at": "zone-boundary point k = (0.5, 0, −0.5)", "distance_to_the_next_conduction_band_eV": 0.55, "hole_mass_mₑ": 0.98, "hole_masses_by_direction_mₑ": {"at 12° from b": 0.4, "at 21° from the normal to the ab plane": 2.4, "at 6° from the normal to the bc plane": 6.8}, "hole_density_of_states_mass_mₑ": 1.7, "effective_density_of_valence_states_at_300_K_per_cm3": 5.3e+19, "valence_top_at": "zone-boundary point k = (0.5, −0.5, 0)", "distance_to_the_next_valence_band_eV": 1.4}, "ground_state": {"method": "r²SCAN+rVV10", "program": "our DFT code", "energy_above_hull_meV_per_atom": 0, "magnetic_order_without_4f_moments": "none"}, "notes_on_the_results": {"notes": ["The remaining notes are on the crystal's structure and ground state.", "Learned potentials relaxed some other structures of this formula and put them higher, and DFT didn't calculate them, so one may still be lower.", "At its size, the gap in r²SCAN+rVV10 is typically 20 to 40% too narrow, by our tests, and can be under half the real one."]}, "run_times": {"this_property": ["Our DFT code, r²SCAN+rVV10 single point with band energies, 5 runs (18 atoms, 48 k-points): from 24 s (bands at 62 k-points) to 53 s (bands at 320 k-points) on 16 vCPUs (Intel Xeon), summing to 3.4 min.", "BoltzTraP2, band interpolation and Boltzmann transport (18 atoms, 2 bands, 583 irreducible k-points): 6 s on 4 vCPUs (AMD EPYC).", "Together these used 55 vCPU-minutes."]}}